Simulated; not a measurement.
{"formula": "La2Ni3IrSi4", "space_group": "P-4m2", "property": "electric field gradients and quadrupole couplings", "method": {"name": "r²SCAN", "program": "our DFT code", "known_error": "These runs use our DFT code's usual PAW data, as the ground state did."}, "notes": ["The gradients are for atoms at rest. Vzz is the tensor's principal value of largest size. A coupling is the size of eQVzz/h, for the isotope's tabulated quadrupole moment Q (Stone, IAEA, INDC(NDS)-0833, 2021). A site's number counts its element's sites in the structure's order.", "Spin–orbit coupling is left out, which can move the gradients at and beside Ir. In our tests it moved some heavy elements' by next to nothing, and Bi's in Bi₂Se₃ by over half.", "The gradients are those of the magnetic state, whose order, uneven filling of the orbitals or slight distortion can give a site a gradient or an asymmetry that the structure's symmetry forbids. Where it makes a site's atoms differ, the largest is given. An NQR line leaves out the hyperfine field of that order, which would split it."], "caution": "Some of these results are doubtful; see the notes after them.", "structure": {"cell": {"a": 4.071, "c": 9.904}, "sites": [["La", "2g", 0, 0.5, 0.2596], ["Ni", "1a", 0, 0, 0], ["Ni", "2g", 0, 0.5, 0.6196], ["Ir", "1b", 0.5, 0.5, 0], ["Si", "1c", 0.5, 0.5, 0.5], ["Si", "1d", 0, 0, 0.5], ["Si", "2g", 0, 0.5, 0.8707]], "relaxed_in": "r²SCAN", "starting_structure": "a calculated one from the Alexandria database"}, "values": {"sites": {"La": {"Vzz_1e21_V_per_m2": -2.59, "asymmetry": 0.82, "isotope": "139La", "quadrupole_coupling_size_MHz": 12.9, "highest_NQR_line_MHz": 2.57}, "Ni1": {"Vzz_1e21_V_per_m2": -3.52, "asymmetry": 0.0, "isotope": "61Ni", "quadrupole_coupling_size_MHz": 13.8, "highest_NQR_line_MHz": 6.9}, "Ni2": {"Vzz_1e21_V_per_m2": -0.76, "asymmetry": 0.27, "isotope": "61Ni", "quadrupole_coupling_size_MHz": 2.98, "highest_NQR_line_MHz": 1.51}, "Ir": {"Vzz_1e21_V_per_m2": -9.19, "asymmetry": 0.0, "Vzz_axis": "along c", "isotope": "191Ir", "quadrupole_coupling_size_MHz": 181, "highest_NQR_line_MHz": 90.6}, "Si1": {"Vzz_1e21_V_per_m2": -4.15, "asymmetry": 0.0}, "Si2": {"Vzz_1e21_V_per_m2": -4.26, "asymmetry": 0.0}, "Si3": {"Vzz_1e21_V_per_m2": 1.13, "asymmetry": 0.75}}}, "ground_state": {"method": "r²SCAN", "program": "our DFT code", "energy_above_hull_meV_per_atom": 0, "magnetic_order": "antiferromagnetic", "kind_of_order_is_decided_in_this_method": false}, "notes_on_the_results": {"notes": ["At Ir, a coarser mesh of k-points changes the gradient by 6%.", "By Löwdin's projections in our DFT code, Ir's d orbitals hold 8.07 electrons, and dxy + dx²−y² − (dxz + dyz)/2 − dz² is −0.12, with z along the axis of Vzz. These counts move charge from anions to cations, so they compare only between sites with like neighbours, and to about 0.03 electron. A positive imbalance makes Vzz more positive, but uneven p orbitals, which aren't counted, often outweigh it.", "The gradient at Ir is less sure than the known error says.", "The gradient at Ni1 and Ni2 is less sure than the known error says. In our repeats of gradients over 0.3 × 10²¹ V/m² that passed our other checks, our DFT code's and VASP's sizes differed by over a quarter at 17 of 48 sites of Ni, against 4% of the sites of most other elements.", "At La, Ni1, Ni2, Si1, Si2 and Si3, a coarser mesh of k-points may change the gradient by up to a quarter, or by 0.04 × 10²¹ V/m² where it is small.", "Where the asymmetry is near 1, Vzz's sign and axis say little.", "The remaining notes are on the crystal's structure and ground state.", "The magnetic order is undecided, since the lowest states are too close to rank with confidence. DFT often gives a metal weak moments that the real one lacks, so this one's may not be real."]}, "run_times": {"this_property": ["Our DFT code, r²SCAN single point with electric field gradients (20 atoms, 576 k-points, spin-polarised): 6.5 min on 16 vCPUs (Intel Xeon).", "Our DFT code, r²SCAN single point with electric field gradients on a coarser k-mesh as a check (20 atoms, 294 k-points, spin-polarised): 4.5 min on 4 vCPUs (Intel Xeon).", "Our DFT code, r²SCAN single point (20 atoms, 288 k-points, spin-polarised): 1.9 min on 16 vCPUs (AMD EPYC).", "Together these used 2.5 vCPU-hours."]}}